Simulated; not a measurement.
{"formula": "NaBa2AcTe4", "space_group": "P2/m", "property": "orbital make-up of the electronic states", "method": {"name": "r²SCAN+rVV10, with Löwdin's projections of the states", "program": "our DFT code", "known_error": "In our tests on 61 crystals, our DFT code and VASP agreed within 0.05 eV on a centre and 1 point on a share nine times in ten, but another choice of orbitals often changes a share by 10 to 60% of itself, and typically moves a centre by 0.1 eV, or by 0.3 for an early metal's d and 0.7 for a metal's p."}, "notes": ["Our DFT code projects the states on free atoms' orbitals, made orthogonal by Löwdin's method, and our own script averages over energy, so counts and shares are approximate.", "A shell's centre is the mean energy of the middle 80% of its filled states, over all its element's atoms, and its marks are the means around their 10% and 90% points. Its count includes its share of the bonds, so a formally empty shell has one too.", "Energies are from the valence-band top, and states are counted down to −12 eV, or −17 for Ba 5p, Ac 6d, Te 5s and Te 5p. A shell may have gaps between its marks, so its centre is a mean and needn't be a level. Weight in a distant band can pull a mark far out, and the centre too.", "The shares of the highest filled and the lowest empty state are means over any states that are degenerate with them. Those within 0.3 eV can differ, since a flatter band nearby can outweigh that state.", "The rest of the states lies in shells that aren't named, such as most elements' outer s, or in no orbital, as between the atoms. Most metals' empty p shells aren't projected on, so their neighbours' counts and shares take in part of that weight.", "The empty d shell of Ba is projected on for the shares, and not for the counts.", "The d shells of Ba and Ac are wide enough to take in part of the neighbours' states, so their weight in the filled states can be too high.", "The f shell of Ac is empty in the free atom, so its count is mixed in from other states, and its weight in the filled states depends much on the projection.", "These states are calculated without spin–orbit coupling, which would split Ba 5p and Te 5p.", "The remaining notes are on the crystal's structure and ground state.", "The gap in r²SCAN+rVV10 is typically 20 to 30% too narrow, by our tests.", "With spin–orbit coupling a gap in r²SCAN+rVV10 is usually too narrow, so it needn't be nearer the real one than the gap without."], "values": {"filled_shells": {"Ba 5p": {"electrons_per_atom": 6.0, "centre_eV": -12.72, "lower_mark_eV": -13.0, "upper_mark_eV": -12.1}, "Ac 6d": {"electrons_per_atom": 1.9, "centre_eV": null, "lower_mark_eV": null, "upper_mark_eV": -0.9}, "Ac 5f": {"electrons_per_atom": 0.4, "centre_eV": -1.92, "lower_mark_eV": -9.3, "upper_mark_eV": -0.4}, "Te 5s": {"electrons_per_atom": 1.8, "centre_eV": -9.58, "lower_mark_eV": -10.5, "upper_mark_eV": -9.1}, "Te 5p": {"electrons_per_atom": 5.1, "centre_eV": -1.23, "lower_mark_eV": -2.2, "upper_mark_eV": -0.4}}, "shares_within_0.3_eV_of_the_valence_band_top_percent": {"Te 5p": 90, "Ba 5d": 4, "Ac 6d": 2, "Ac 5f": 2, "the rest": 2}, "shares_within_0.3_eV_of_the_conduction_band_bottom_percent": {"Ac 6d": 50, "Ba 5d": 43, "Te 5p": 3, "Ac 5f": 1, "the rest": 4}, "shares_of_the_highest_filled_state_percent": {"Te 5p": 94, "Ac 5f": 3, "the rest": 2}, "shares_of_the_lowest_empty_state_percent": {"Ac 6d": 49, "Ba 5d": 47, "Te 5p": 1, "the rest": 3}}, "structure": {"cell": {"a": 8.303, "b": 4.856, "c": 8.353, "beta": 109.06}, "sites": [["Na", "1a", 0, 0, 0], ["Ba", "1f", 0, 0.5, 0.5], ["Ba", "1g", 0.5, 0, 0.5], ["Ac", "1e", 0.5, 0.5, 0], ["Te", "2m", 0.2544, 0, 0.7658], ["Te", "2n", 0.2491, 0.5, 0.2369]], "relaxed_in": "r²SCAN+rVV10", "starting_structure": "a calculated one from the Alexandria database"}, "ground_state": {"method": "r²SCAN+rVV10", "program": "our DFT code", "energy_above_hull_meV_per_atom": 29, "magnetic_order": "none"}, "notes_on_the_results": {"notes": ["Part of Ac 6d lies far down, among the s bands, which pull its lower mark down to −9.7 eV, and can pull its centre too, which comes out at −2.61 eV, so neither is given as a value.", "The highest energy at which Ba 5p holds most of the states is −12.36 eV, and the next band begins 2.05 eV above that."]}, "run_times": {"this_property": ["Our DFT code, r²SCAN+rVV10 single point with density of states, 2 runs (8 atoms, 80 k-points, 588-point k-mesh for the density of states): 43 to 46 s each on 16 vCPUs (Intel Xeon).", "Of these, the runs added for the analysis of the shells (methods run: r²SCAN+rVV10) used 11 vCPU-minutes.", "Of these, the runs added for the analysis of the band edges (methods run: r²SCAN+rVV10) used 12 vCPU-minutes.", "A calculation may also rest on runs that weren't added for it."]}}